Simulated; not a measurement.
{"material": "amorphous Ga₂O₃ on In₂AsP", "family": "amorphous insulators on silicon, germanium and other cubic channels", "design": {"channel": "In2AsP", "host": "Ga", "guest": null, "share": 0.3, "nitrogen": 0}, "what": "one periodic stack of amorphous Ga₂O₃ and In₂AsP(001), with two interfaces", "formula": "Ga70In48As20O117P20", "method": "A stack is periodic, with two abrupt interfaces on In₂AsP(001), and has no native oxide, interlayer, hydrogen or fixed charge. Both of the channel's faces end in In. The insulator has just enough extra anions to take the electrons of the faces' cut bonds. The channel is an unstrained, ordered cell of eight atoms, and not a random alloy. The insulator was melted and quenched between the faces by the learned potential PET-MAD, with every mass set to 25 u, under restraints that keep the channel whole, its back bonds free of anions, the anions apart and the film unpolarised. Then r²SCAN relaxed it for up to about eight steps at one k-point, with the channel's inner planes held, and lined up the two sides by the potentials at their atoms. The insulator's edges are medians over 6 cells of the glass alone, which PET-MAD quenched and r²SCAN relaxed. They are from PBE0 with 1/ε∞ of exact exchange, in one snapshot of PET-MAD's zero-point and 300 K vibrations. The channel's edges are HSE06's at r²SCAN's lattice, with the valence edge raised as spin–orbit coupling raises r²SCAN's. The code is our DFT code, but for the channel's lattice and spin–orbit shift and the glass's ε∞, which are VASP's.", "check_against_measurements": {"summary": "This method failed its check, against internal photoemission from one group on 12 channels and photoemission from seven groups on silicon. Between channels, a change in the insulator's conduction edge over the channel's valence edge was 0.68 eV off (root mean square), where 0.5 was allowed and predicting no change gives 0.70. A change of insulator was 0.69 eV off for electrons, against 0.64, and 0.87 for holes, against 0.92. Without silica, both were about twice as far off as predicting no change. Against internal photoemission, the conduction edges of insulators other than silica lay 0.5 eV too low on silicon, on average, and 0.5 eV too high on germanium. Barriers for holes were 0.7 eV too high on average, and Al₂O₃'s and HfO₂'s on silicon 0.9 to 2.3 eV too high. Nine of the alloy channels weren't compared, SiGe among them. The channel's gap, which the barrier for electrons subtracts, is unchecked, as are the density, the permittivity and the bonds.", "properties": {}}, "caveats": ["The potential feels no long-range field, and it sets where the ions near the interface end up, and so the interface's dipole. Melting eight pairs again in r²SCAN moved their mean barriers by up to 0.7 eV, and the standard errors leave that out.", "A stack has a gap if r²SCAN gives it over 0.3 eV at its one k-point. The others are averaged in, and the mean is unsound if they are the majority.", "By our own rule, a cell is partly crystallised if its cations' strongest Bragg peak is over half a perfect crystal's. Glassy ones have 0.15 to 0.4 of it, and some lie between.", "The hybrid's gaps of these glasses can miss those of real films by about 2 eV either way. Silica's is 9.9 eV against a measured 8.9 (Afanas'ev and Stesmans, 2000)."], "this_stack": {"electron_barrier_ev": 0.614, "hole_barrier_ev": 3.328, "r2scan_gap_at_one_k_point_ev": 1.064}, "mean_of_all_stacks": {"electron_barrier_ev": 0.741, "hole_barrier_ev": 3.202, "percent_with_a_gap": 100.0}, "partly_crystallised": false, "strongest_bragg_peak_of_the_cations": 0.183, "mean_atom_of_the_channel_faces": {"bonds_to_insulator_anions": 2.5, "bonds_to_insulator_cations": 0.438, "bonds_along_the_face": 0.0, "share_with_under_four_bonds": 0.0}, "largest_force_left_ev_angstrom": 0.06, "quench_ps": 15.0, "structure_from_learned_potential": {"lattice_angstrom": [[12.012, 0.0, 0.0], [0.0, 12.012, 0.0], [0.0, 0.0, 33.263]], "sites_fractional": [["In", 0.9838, 0.9901, 0.4519], ["In", 0.2674, 0.2522, 0.4697], ["In", 0.9909, 0.4835, 0.4436], ["In", 0.2718, 0.8289, 0.4627], ["In", 0.5423, 0.0012, 0.4509], ["In", 0.7638, 0.2502, 0.4519], ["In", 0.4788, 0.4863, 0.4492], ["In", 0.7467, 0.7793, 0.455], ["P", 0.1435, 0.3718, 0.4087], ["As", 0.3808, 0.1279, 0.4127], ["P", 0.1302, 0.8874, 0.4089], ["As", 0.3617, 0.644, 0.4141], ["P", 0.6315, 0.3827, 0.409], ["As", 0.8761, 0.1225, 0.4039], ["P", 0.6294, 0.8702, 0.3992], ["As", 0.8689, 0.633, 0.4079], ["In", 0.0145, 0.2558, 0.3626], ["In", 0.2545, 0.0126, 0.363], ["In", 0.0078, 0.7503, 0.3634], ["In", 0.2482, 0.507, 0.363], ["In", 0.5057, 0.251, 0.3649], ["In", 0.7468, 0.0006, 0.3584], ["In", 0.4979, 0.7436, 0.3614], ["In", 0.7474, 0.5053, 0.3616], ["P", 0.125, 0.125, 0.316], ["As", 0.375, 0.375, 0.316], ["P", 0.125, 0.625, 0.316], ["As", 0.375, 0.875, 0.316], ["P", 0.625, 0.125, 0.316], ["As", 0.875, 0.375, 0.316], ["P", 0.625, 0.625, 0.316], ["As", 0.875, 0.875, 0.316], ["In", 0.004, 0.0, 0.2708], ["In", 0.246, 0.25, 0.2708], ["In", 0.004, 0.5, 0.2708], ["In", 0.246, 0.75, 0.2708], ["In", 0.504, 0.0, 0.2708], ["In", 0.746, 0.25, 0.2708], ["In", 0.504, 0.5, 0.2708], ["In", 0.746, 0.75, 0.2708], ["P", 0.125, 0.375, 0.2257], ["As", 0.375, 0.125, 0.2257], ["P", 0.125, 0.875, 0.2257], ["As", 0.375, 0.625, 0.2257], ["P", 0.625, 0.375, 0.2257], ["As", 0.875, 0.125, 0.2257], ["P", 0.625, 0.875, 0.2257], ["As", 0.875, 0.625, 0.2257], ["In", 0.004, 0.25, 0.1806], ["In", 0.246, 0.0, 0.1806], ["In", 0.004, 0.75, 0.1806], ["In", 0.246, 0.5, 0.1806], ["In", 0.504, 0.25, 0.1806], ["In", 0.746, 0.0, 0.1806], ["In", 0.504, 0.75, 0.1806], ["In", 0.746, 0.5, 0.1806], ["P", 0.125, 0.125, 0.1354], ["As", 0.375, 0.375, 0.1354], ["P", 0.125, 0.625, 0.1354], ["As", 0.375, 0.875, 0.1354], ["P", 0.625, 0.125, 0.1354], ["As", 0.875, 0.375, 0.1354], ["P", 0.625, 0.625, 0.1354], ["As", 0.875, 0.875, 0.1354], ["In", 0.0126, 0.9874, 0.0904], ["In", 0.2606, 0.237, 0.0906], ["In", 0.0057, 0.4992, 0.0899], ["In", 0.2492, 0.7498, 0.0869], ["In", 0.5141, 0.9941, 0.0883], ["In", 0.7488, 0.2489, 0.0917], ["In", 0.508, 0.4967, 0.0923], ["In", 0.7528, 0.75, 0.0868], ["P", 0.1386, 0.3693, 0.0497], ["As", 0.3851, 0.1113, 0.0409], ["P", 0.1248, 0.8714, 0.0389], ["As", 0.405, 0.6369, 0.0462], ["P", 0.6191, 0.3633, 0.0487], ["As", 0.8887, 0.1253, 0.0499], ["P", 0.6538, 0.8963, 0.0396], ["As", 0.8831, 0.6219, 0.0415], ["In", 0.0542, 0.2084, 0.009], ["In", 0.2583, 0.9887, 0.9916], ["In", 0.0214, 0.73, 0.9904], ["In", 0.2661, 0.5036, 0.0139], ["In", 0.5133, 0.237, 0.994], ["In", 0.7786, 0.0364, 0.9903], ["In", 0.533, 0.773, 0.997], ["In", 0.7312, 0.4976, 0.006], ["O", 0.3765, 0.8439, 0.9834], ["Ga", 0.9982, 0.5539, 0.8094], ["O", 0.1269, 0.5377, 0.8838], ["O", 0.5053, 0.1157, 0.787], ["O", 0.6105, 0.5402, 0.5747], ["O", 0.9604, 0.1945, 0.9554], ["O", 0.7702, 0.1884, 0.5178], ["Ga", 0.1206, 0.0994, 0.7648], ["O", 0.2252, 0.1785, 0.725], ["Ga", 0.4271, 0.0362, 0.8292], ["Ga", 0.9068, 0.8662, 0.5304], ["O", 0.544, 0.0573, 0.532], ["Ga", 0.1788, 0.5519, 0.9357], ["Ga", 0.657, 0.367, 0.6613], ["O", 0.0275, 0.0096, 0.8019], ["Ga", 0.9901, 0.285, 0.6946], ["Ga", 0.0843, 0.2807, 0.5912], ["O", 0.3947, 0.267, 0.9466], ["Ga", 0.2551, 0.5414, 0.6824], ["Ga", 0.9099, 0.7496, 0.6029], ["O", 0.5385, 0.8082, 0.6569], ["O", 0.0468, 0.3602, 0.7388], ["Ga", 0.0263, 0.5101, 0.7221], ["Ga", 0.1714, 0.6923, 0.7617], ["O", 0.8983, 0.9499, 0.74], ["Ga", 0.4829, 0.5739, 0.8597], ["O", 0.5111, 0.4149, 0.6468], ["O", 0.193, 0.5807, 0.6339], ["O", 0.286, 0.0577, 0.8499], ["O", 0.8929, 0.2222, 0.811], ["O", 0.7909, 0.8223, 0.6289], ["Ga", 0.2853, 0.0836, 0.6076], ["O", 0.5657, 0.7855, 0.5549], ["O", 0.7572, 0.0154, 0.6734], ["O", 0.4348, 0.0507, 0.7074], ["O", 0.8307, 0.1147, 0.8919], ["Ga", 0.0378, 0.8938, 0.7252], ["O", 0.8237, 0.1134, 0.6019], ["O", 0.8364, 0.2621, 0.6831], ["O", 0.0504, 0.4119, 0.8198], ["Ga", 0.6438, 0.1838, 0.7915], ["O", 0.9796, 0.0174, 0.5177], ["O", 0.4838, 0.4974, 0.7606], ["O", 0.7, 0.8944, 0.8805], ["Ga", 0.3285, 0.7999, 0.9339], ["Ga", 0.2389, 0.2898, 0.9433], ["O", 0.4356, 0.3006, 0.7152], ["Ga", 0.2784, 0.043, 0.7045], ["Ga", 0.7891, 0.8649, 0.8363], ["O", 0.6519, 0.6351, 0.9801], ["Ga", 0.1494, 0.0597, 0.521], ["Ga", 0.8544, 0.2443, 0.6267], ["O", 0.144, 0.3682, 0.5081], ["Ga", 0.2051, 0.8459, 0.6584], ["Ga", 0.4533, 0.4084, 0.9265], ["O", 0.2454, 0.0019, 0.6535], ["O", 0.672, 0.1876, 0.8457], ["Ga", 0.6144, 0.1875, 0.5182], ["Ga", 0.5949, 0.6462, 0.5325], ["Ga", 0.4413, 0.7674, 0.7917], ["O", 0.0672, 0.8006, 0.7685], ["Ga", 0.0162, 0.2911, 0.7877], ["Ga", 0.8361, 0.2467, 0.8622], ["Ga", 0.1662, 0.156, 0.8569], ["O", 0.8227, 0.3877, 0.9652], ["Ga", 0.7419, 0.1507, 0.6995], ["O", 0.0998, 0.3939, 0.9465], ["O", 0.5482, 0.7836, 0.9308], ["O", 0.6107, 0.9547, 0.5987], ["Ga", 0.0486, 0.8654, 0.8203], ["Ga", 0.6402, 0.9259, 0.5416], ["O", 0.3746, 0.8733, 0.8875], ["O", 0.9386, 0.6268, 0.629], ["O", 0.2212, 0.7939, 0.6058], ["Ga", 0.4848, 0.451, 0.7047], ["O", 0.1338, 0.6282, 0.8112], ["O", 0.3791, 0.4368, 0.5839], ["Ga", 0.0918, 0.392, 0.8732], ["O", 0.1731, 0.9767, 0.7373], ["O", 0.1068, 0.1577, 0.4793], ["O", 0.855, 0.7225, 0.5506], ["O", 0.1599, 0.0332, 0.5771], ["Ga", 0.6293, 0.6514, 0.9263], ["Ga", 0.6974, 0.4133, 0.5658], ["O", 0.7419, 0.6664, 0.8889], ["O", 0.9543, 0.3292, 0.8864], ["O", 0.2084, 0.9091, 0.9377], ["O", 0.7202, 0.5795, 0.7729], ["O", 0.3417, 0.5611, 0.8381], ["O", 0.9002, 0.846, 0.4756], ["Ga", 0.6126, 0.3599, 0.8534], ["O", 0.0068, 0.4441, 0.673], ["O", 0.6382, 0.3365, 0.7973], ["O", 0.7452, 0.1393, 0.7535], ["O", 0.0623, 0.8425, 0.6756], ["O", 0.7509, 0.7625, 0.7078], ["O", 0.1822, 0.8986, 0.5142], ["O", 0.9887, 0.1619, 0.7428], ["O", 0.3944, 0.3644, 0.4871], ["O", 0.3958, 0.1871, 0.6343], ["Ga", 0.8861, 0.0757, 0.7808], ["Ga", 0.6328, 0.4607, 0.767], ["O", 0.6402, 0.4228, 0.7122], ["Ga", 0.2731, 0.6472, 0.592], ["Ga", 0.9591, 0.0674, 0.9207], ["Ga", 0.2826, 0.3176, 0.7227], ["O", 0.7464, 0.3535, 0.616], ["Ga", 0.5345, 0.8571, 0.8813], ["O", 0.4725, 0.3789, 0.8719], ["Ga", 0.7075, 0.3023, 0.9423], ["Ga", 0.6999, 0.0466, 0.8667], ["O", 0.9856, 0.224, 0.5527], ["O", 0.208, 0.6157, 0.5447], ["O", 0.1423, 0.2059, 0.8051], ["Ga", 0.45, 0.4175, 0.5355], ["Ga", 0.3961, 0.0071, 0.5296], ["Ga", 0.0455, 0.526, 0.6281], ["O", 0.2975, 0.1203, 0.518], ["O", 0.9815, 0.6823, 0.933], ["Ga", 0.685, 0.7376, 0.657], ["O", 0.5384, 0.0087, 0.8641], ["O", 0.0063, 0.244, 0.6382], ["Ga", 0.3478, 0.5274, 0.7835], ["O", 0.3226, 0.6832, 0.7718], ["O", 0.6694, 0.1672, 0.9671], ["O", 0.1925, 0.1646, 0.9745], ["O", 0.3099, 0.8022, 0.6946], ["O", 0.4184, 0.9197, 0.7887], ["O", 0.2684, 0.6727, 0.9115], ["O", 0.9152, 0.3362, 0.4679], ["O", 0.5819, 0.3246, 0.5432], ["O", 0.6057, 0.1688, 0.4635], ["O", 0.4041, 0.5805, 0.6875], ["O", 0.5049, 0.5639, 0.914], ["O", 0.2608, 0.44, 0.753], ["O", 0.632, 0.5993, 0.6545], ["Ga", 0.1134, 0.5024, 0.534], ["Ga", 0.4927, 0.8452, 0.6026], ["Ga", 0.6775, 0.72, 0.7543], ["O", 0.7145, 0.6442, 0.4963], ["O", 0.0692, 0.4348, 0.584], ["O", 0.9281, 0.8156, 0.8525], ["O", 0.582, 0.38, 0.9585], ["Ga", 0.8985, 0.6918, 0.8895], ["O", 0.1707, 0.8224, 0.8509], ["Ga", 0.0207, 0.2768, 0.5008], ["Ga", 0.2153, 0.6552, 0.8584], ["Ga", 0.8711, 0.1047, 0.5469], ["O", 0.6589, 0.9056, 0.4874], ["O", 0.9477, 0.5771, 0.7595], ["Ga", 0.7668, 0.9152, 0.7156], ["O", 0.623, 0.2124, 0.6725], ["O", 0.6435, 0.9267, 0.747], ["O", 0.505, 0.7319, 0.8412], ["O", 0.3816, 0.9574, 0.5832], ["O", 0.8891, 0.5877, 0.8457], ["Ga", 0.2251, 0.9398, 0.8832], ["Ga", 0.4756, 0.1842, 0.681], ["Ga", 0.3376, 0.3316, 0.6217], ["O", 0.4919, 0.551, 0.5087], ["O", 0.4094, 0.9134, 0.4853], ["Ga", 0.1493, 0.8787, 0.5689], ["O", 0.9958, 0.5604, 0.5021], ["O", 0.0005, 0.8535, 0.5768], ["O", 0.4203, 0.6748, 0.6053], ["Ga", 0.8504, 0.5909, 0.5221], ["Ga", 0.9549, 0.3437, 0.9416], ["O", 0.1539, 0.6131, 0.9853], ["O", 0.8983, 0.9651, 0.9546], ["O", 0.7324, 0.3441, 0.889], ["O", 0.2277, 0.2378, 0.598], ["Ga", 0.4441, 0.7342, 0.6942], ["Ga", 0.5122, 0.9923, 0.7515], ["Ga", 0.7384, 0.6149, 0.831], ["O", 0.7858, 0.007, 0.8174], ["O", 0.1981, 0.2828, 0.8862], ["Ga", 0.7534, 0.9745, 0.6168], ["O", 0.6179, 0.5196, 0.8392], ["O", 0.1499, 0.6059, 0.7159], ["O", 0.7248, 0.7581, 0.8061], ["O", 0.5241, 0.7346, 0.7445], ["O", 0.2677, 0.3873, 0.6704], ["Ga", 0.5175, 0.5579, 0.6199], ["O", 0.0873, 0.052, 0.887], ["O", 0.7944, 0.9556, 0.5552], ["O", 0.3027, 0.4532, 0.9505], ["O", 0.8194, 0.4537, 0.5404]]}, "structure_after_r2scan": {"lattice_angstrom": [[12.012, 0.0, 0.0], [0.0, 12.012, 0.0], [0.0, 0.0, 33.263]], "sites_fractional": [["In", 0.9691, 0.9814, 0.4512], ["In", 0.2492, 0.246, 0.4673], ["In", 0.9784, 0.4764, 0.4436], ["In", 0.257, 0.8206, 0.4618], ["In", 0.5287, 0.9933, 0.4504], ["In", 0.749, 0.2446, 0.4512], ["In", 0.4651, 0.4797, 0.4484], ["In", 0.7305, 0.7724, 0.4538], ["P", 0.1343, 0.3693, 0.4089], ["As", 0.3716, 0.1236, 0.4129], ["P", 0.1193, 0.8835, 0.4081], ["As", 0.3532, 0.6406, 0.4138], ["P", 0.6219, 0.3804, 0.4091], ["As", 0.868, 0.1196, 0.404], ["P", 0.6205, 0.8678, 0.3981], ["As", 0.8615, 0.629, 0.4082], ["In", 0.0087, 0.2505, 0.3626], ["In", 0.2489, 0.0075, 0.363], ["In", 0.0016, 0.7446, 0.3631], ["In", 0.243, 0.5019, 0.3628], ["In", 0.4998, 0.2459, 0.3649], ["In", 0.7425, 0.997, 0.3583], ["In", 0.4919, 0.738, 0.3609], ["In", 0.7423, 0.5008, 0.3615], ["P", 0.125, 0.125, 0.316], ["As", 0.375, 0.375, 0.316], ["P", 0.125, 0.625, 0.316], ["As", 0.375, 0.875, 0.316], ["P", 0.625, 0.125, 0.316], ["As", 0.875, 0.375, 0.316], ["P", 0.625, 0.625, 0.316], ["As", 0.875, 0.875, 0.316], ["In", 0.004, 0.0, 0.2708], ["In", 0.246, 0.25, 0.2708], ["In", 0.004, 0.5, 0.2708], ["In", 0.246, 0.75, 0.2708], ["In", 0.504, 0.0, 0.2708], ["In", 0.746, 0.25, 0.2708], ["In", 0.504, 0.5, 0.2708], ["In", 0.746, 0.75, 0.2708], ["P", 0.125, 0.375, 0.2257], ["As", 0.375, 0.125, 0.2257], ["P", 0.125, 0.875, 0.2257], ["As", 0.375, 0.625, 0.2257], ["P", 0.625, 0.375, 0.2257], ["As", 0.875, 0.125, 0.2257], ["P", 0.625, 0.875, 0.2257], ["As", 0.875, 0.625, 0.2257], ["In", 0.004, 0.25, 0.1806], ["In", 0.246, 0.0, 0.1806], ["In", 0.004, 0.75, 0.1806], ["In", 0.246, 0.5, 0.1806], ["In", 0.504, 0.25, 0.1806], ["In", 0.746, 0.0, 0.1806], ["In", 0.504, 0.75, 0.1806], ["In", 0.746, 0.5, 0.1806], ["P", 0.125, 0.125, 0.1354], ["As", 0.375, 0.375, 0.1354], ["P", 0.125, 0.625, 0.1354], ["As", 0.375, 0.875, 0.1354], ["P", 0.625, 0.125, 0.1354], ["As", 0.875, 0.375, 0.1354], ["P", 0.625, 0.625, 0.1354], ["As", 0.875, 0.875, 0.1354], ["In", 0.0087, 0.9905, 0.0902], ["In", 0.2551, 0.2416, 0.0901], ["In", 0.0022, 0.5017, 0.0898], ["In", 0.2455, 0.7513, 0.0871], ["In", 0.5095, 0.9978, 0.0879], ["In", 0.7448, 0.2523, 0.0916], ["In", 0.506, 0.4983, 0.0916], ["In", 0.7492, 0.752, 0.087], ["P", 0.1295, 0.3693, 0.0477], ["As", 0.3751, 0.1117, 0.0401], ["P", 0.1169, 0.8698, 0.0384], ["As", 0.3971, 0.6358, 0.045], ["P", 0.6135, 0.3628, 0.0473], ["As", 0.8805, 0.125, 0.0494], ["P", 0.6456, 0.895, 0.0388], ["As", 0.878, 0.6244, 0.0408], ["In", 0.0429, 0.207, 0.0078], ["In", 0.2471, 0.9861, 0.9914], ["In", 0.0093, 0.7342, 0.9882], ["In", 0.2548, 0.5057, 0.0123], ["In", 0.5011, 0.2353, 0.9928], ["In", 0.7671, 0.0352, 0.9906], ["In", 0.5209, 0.772, 0.9965], ["In", 0.7258, 0.5005, 0.0063], ["O", 0.3651, 0.8444, 0.9816], ["Ga", 0.9829, 0.5511, 0.8094], ["O", 0.1101, 0.5386, 0.8826], ["O", 0.4826, 0.1096, 0.787], ["O", 0.5916, 0.5335, 0.574], ["O", 0.9448, 0.189, 0.9546], ["O", 0.7524, 0.1824, 0.5177], ["Ga", 0.0944, 0.0961, 0.7622], ["O", 0.1964, 0.1762, 0.7219], ["Ga", 0.4071, 0.0271, 0.8291], ["Ga", 0.887, 0.8588, 0.5295], ["O", 0.5265, 0.0501, 0.5303], ["Ga", 0.165, 0.5535, 0.9339], ["Ga", 0.6355, 0.3564, 0.6605], ["O", 0.0045, 0.0054, 0.7995], ["Ga", 0.9641, 0.2692, 0.6959], ["Ga", 0.0608, 0.2723, 0.5915], ["O", 0.3804, 0.2633, 0.9447], ["Ga", 0.2328, 0.537, 0.6805], ["Ga", 0.8875, 0.7401, 0.6013], ["O", 0.5149, 0.8006, 0.6555], ["O", 0.0145, 0.3505, 0.74], ["Ga", 0.0042, 0.5003, 0.7221], ["Ga", 0.1523, 0.6882, 0.7594], ["O", 0.8728, 0.9377, 0.7395], ["Ga", 0.4643, 0.5664, 0.8588], ["O", 0.4908, 0.4068, 0.6457], ["O", 0.1686, 0.5748, 0.6327], ["O", 0.2655, 0.0523, 0.8482], ["O", 0.8738, 0.2165, 0.8091], ["O", 0.7691, 0.8139, 0.6275], ["Ga", 0.2641, 0.0754, 0.6059], ["O", 0.5439, 0.7777, 0.5542], ["O", 0.7367, 0.0067, 0.6721], ["O", 0.4063, 0.0469, 0.7072], ["O", 0.8138, 0.1051, 0.8901], ["Ga", 0.0136, 0.8882, 0.7235], ["O", 0.8035, 0.1058, 0.6013], ["O", 0.8096, 0.2551, 0.682], ["O", 0.0359, 0.4107, 0.8217], ["Ga", 0.6219, 0.176, 0.7908], ["O", 0.9603, 0.0099, 0.5172], ["O", 0.461, 0.4895, 0.7593], ["O", 0.6824, 0.8855, 0.8773], ["Ga", 0.3144, 0.7994, 0.9327], ["Ga", 0.2258, 0.2851, 0.9413], ["O", 0.4111, 0.294, 0.7141], ["Ga", 0.2506, 0.0407, 0.7023], ["Ga", 0.7699, 0.8574, 0.8327], ["O", 0.6401, 0.6326, 0.979], ["Ga", 0.1327, 0.0527, 0.52], ["Ga", 0.8325, 0.237, 0.626], ["O", 0.1244, 0.3619, 0.5081], ["Ga", 0.1832, 0.8384, 0.6568], ["Ga", 0.436, 0.4056, 0.9256], ["O", 0.224, 0.9936, 0.6517], ["O", 0.6555, 0.1802, 0.8445], ["Ga", 0.5971, 0.1808, 0.5168], ["Ga", 0.5753, 0.6389, 0.5315], ["Ga", 0.4221, 0.7593, 0.7905], ["O", 0.0481, 0.7963, 0.7667], ["Ga", 0.9972, 0.2928, 0.7908], ["Ga", 0.8161, 0.2381, 0.8609], ["Ga", 0.1482, 0.1524, 0.8553], ["O", 0.8073, 0.3874, 0.9635], ["Ga", 0.7174, 0.1408, 0.6982], ["O", 0.08, 0.3912, 0.9411], ["O", 0.5327, 0.7807, 0.9295], ["O", 0.5906, 0.9471, 0.5979], ["Ga", 0.0295, 0.8616, 0.8183], ["Ga", 0.6205, 0.9178, 0.541], ["O", 0.3573, 0.8704, 0.8853], ["O", 0.9148, 0.6172, 0.6277], ["O", 0.2014, 0.7869, 0.6044], ["Ga", 0.4624, 0.4434, 0.7032], ["O", 0.1172, 0.6261, 0.8095], ["O", 0.358, 0.4259, 0.5823], ["Ga", 0.0744, 0.3896, 0.8761], ["O", 0.149, 0.9725, 0.7354], ["O", 0.0895, 0.1507, 0.4787], ["O", 0.832, 0.7148, 0.5494], ["O", 0.1394, 0.0246, 0.5759], ["Ga", 0.6124, 0.6477, 0.9256], ["Ga", 0.6758, 0.4051, 0.5647], ["O", 0.7239, 0.661, 0.8874], ["O", 0.9359, 0.3183, 0.8846], ["O", 0.1937, 0.9068, 0.9369], ["O", 0.7025, 0.5659, 0.7712], ["O", 0.3233, 0.5591, 0.8366], ["O", 0.884, 0.8387, 0.4748], ["Ga", 0.5937, 0.3553, 0.8525], ["O", 0.9867, 0.4339, 0.6733], ["O", 0.6133, 0.3282, 0.7966], ["O", 0.7239, 0.1368, 0.7523], ["O", 0.0402, 0.837, 0.674], ["O", 0.7257, 0.7551, 0.7063], ["O", 0.1644, 0.8918, 0.5129], ["O", 0.9636, 0.1454, 0.7363], ["O", 0.3766, 0.3576, 0.485], ["O", 0.3731, 0.1794, 0.6331], ["Ga", 0.8632, 0.0698, 0.7782], ["Ga", 0.6093, 0.451, 0.766], ["O", 0.6173, 0.4144, 0.7111], ["Ga", 0.251, 0.6396, 0.5911], ["Ga", 0.9424, 0.0623, 0.9198], ["Ga", 0.2585, 0.3134, 0.7212], ["O", 0.7231, 0.3443, 0.6148], ["Ga", 0.5171, 0.8505, 0.8797], ["O", 0.4535, 0.3801, 0.8704], ["Ga", 0.6911, 0.3024, 0.9416], ["Ga", 0.6825, 0.0385, 0.8652], ["O", 0.9662, 0.2157, 0.5522], ["O", 0.187, 0.6068, 0.5439], ["O", 0.1197, 0.1997, 0.8032], ["Ga", 0.4289, 0.4093, 0.5339], ["Ga", 0.3786, 0.0013, 0.5282], ["Ga", 0.0218, 0.5166, 0.6283], ["O", 0.28, 0.1143, 0.5176], ["O", 0.9655, 0.6861, 0.9311], ["Ga", 0.6621, 0.7308, 0.6553], ["O", 0.5209, 0.0037, 0.8634], ["O", 0.9834, 0.2347, 0.6386], ["Ga", 0.3249, 0.5211, 0.7823], ["O", 0.3035, 0.677, 0.7694], ["O", 0.6573, 0.1663, 0.9662], ["O", 0.1795, 0.1628, 0.9728], ["O", 0.2856, 0.789, 0.6931], ["O", 0.3976, 0.9116, 0.7884], ["O", 0.254, 0.6724, 0.9098], ["O", 0.9007, 0.3296, 0.467], ["O", 0.5611, 0.3168, 0.5419], ["O", 0.5928, 0.1611, 0.4621], ["O", 0.3819, 0.5729, 0.6865], ["O", 0.4878, 0.5611, 0.9131], ["O", 0.2358, 0.4318, 0.7532], ["O", 0.6085, 0.5931, 0.6538], ["Ga", 0.0913, 0.4939, 0.5342], ["Ga", 0.4718, 0.8397, 0.6015], ["Ga", 0.6582, 0.7037, 0.7524], ["O", 0.6938, 0.636, 0.4947], ["O", 0.0461, 0.426, 0.5841], ["O", 0.9088, 0.8098, 0.8494], ["O", 0.5643, 0.3771, 0.9568], ["Ga", 0.8797, 0.6893, 0.8882], ["O", 0.1509, 0.8196, 0.8494], ["Ga", 0.0032, 0.2689, 0.5005], ["Ga", 0.1984, 0.654, 0.8569], ["Ga", 0.8522, 0.0969, 0.5463], ["O", 0.6422, 0.8955, 0.4874], ["O", 0.9291, 0.5707, 0.7597], ["Ga", 0.7413, 0.9069, 0.7146], ["O", 0.5979, 0.203, 0.672], ["O", 0.6176, 0.9288, 0.7443], ["O", 0.4871, 0.7254, 0.8397], ["O", 0.3622, 0.9513, 0.5819], ["O", 0.8719, 0.5826, 0.845], ["Ga", 0.2048, 0.9359, 0.8824], ["Ga", 0.4506, 0.1774, 0.6802], ["Ga", 0.3139, 0.3232, 0.6201], ["O", 0.4724, 0.5435, 0.5082], ["O", 0.3924, 0.9077, 0.4841], ["Ga", 0.1287, 0.8703, 0.5671], ["O", 0.9752, 0.5532, 0.5023], ["O", 0.9807, 0.8425, 0.5756], ["O", 0.3979, 0.6636, 0.6044], ["Ga", 0.8287, 0.5828, 0.5207], ["Ga", 0.9358, 0.3366, 0.9399], ["O", 0.1397, 0.6128, 0.9835], ["O", 0.8857, 0.9604, 0.9546], ["O", 0.7141, 0.3387, 0.8874], ["O", 0.2039, 0.2294, 0.5974], ["Ga", 0.4225, 0.7261, 0.6932], ["Ga", 0.4851, 0.9885, 0.7506], ["Ga", 0.7215, 0.6072, 0.8299], ["O", 0.7644, 0.0002, 0.8148], ["O", 0.1831, 0.278, 0.8844], ["Ga", 0.7339, 0.9669, 0.6155], ["O", 0.6001, 0.5138, 0.8376], ["O", 0.1279, 0.5972, 0.7151], ["O", 0.7067, 0.7484, 0.8032], ["O", 0.5052, 0.7268, 0.7431], ["O", 0.2469, 0.3825, 0.6689], ["Ga", 0.4968, 0.5493, 0.6185], ["O", 0.0693, 0.0479, 0.8854], ["O", 0.775, 0.9477, 0.5548], ["O", 0.2852, 0.4502, 0.9484], ["O", 0.797, 0.4456, 0.5389]]}, "definitions": "The barrier for holes is the channel's valence edge less the insulator's, and that for electrons is the insulator's conduction edge less the channel's. By our own rule, the glass's valence edge passes over one filled level for every 20 anions, which in oxides usually puts it 0.2 to 0.7 eV under the highest, and with nitrogen can put it further. Its conduction edge passes over up to as many empty levels that are spread over fewer than ten atoms.", "run_times": ["r²SCAN and HSE06 on the channel's crystal in our DFT code (8 atoms): 118 s on 16 vCPUs (AMD EPYC).", "melt, quench and vibrations of the glass with PET-MAD, 6 runs (125 atoms): 2,142 to 2,286 s each on 4 vCPUs (AMD EPYC).", "r²SCAN relaxation of the glass in our DFT code, 6 runs (125 atoms): 135 to 645 s each on 16 vCPUs (AMD EPYC, Intel Xeon).", "levels of the glass in our DFT code, once with HSE06 and twice with dielectric-dependent PBE0, 6 runs (125 atoms): 434 to 827 s each on 16 vCPUs (AMD EPYC).", "melt and quench of the insulator on the channel with PET-MAD, 10 runs (275 atoms): 1,124 to 2,717 s each on 16 vCPUs (AMD EPYC, Intel Xeon).", "r²SCAN relaxation of the stack in our DFT code, 10 runs (275 atoms): 237 to 528 s each on 16 vCPUs (AMD EPYC, Intel Xeon)."]}